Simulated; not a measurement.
{"conductor": "IrAl (CsCl type)", "boundary": "Σ33 (441)[1-10] symmetric tilt boundary", "disorientation_deg": 20.1, "series": ["The resistance of grain boundaries in IrAl (CsCl type): symmetric tilt about [1-10]", "The resistance of the Σ33 (441)[1-10] symmetric tilt boundary in cubic conductors"], "method": "Landauer transmission at zero bias between two semi-infinite perfect crystals, from plane-wave PAW DFT in our DFT code, in r²SCAN, PBEsol, LAK (the meta-GGA of Lebeda, Aschebrock and Kümmel) and PBEsol+SOC (with spin–orbit coupling), all on one structure. The junction's potential comes from a slab of 370 atoms, with about 15 Å or more of each crystal, k-points that span 38 Å or more, a Gaussian smearing of 0.1 eV and no search for lower electronic states. In PBEsol the program then solved that slab again with Fermi–Dirac occupations at 300 K, on k-points that it chose for an error of 1% in the resistance. Each crystal's potential comes from a bulk run of its own. The plane waves fade out smoothly around 570 eV in r²SCAN, 330 eV in PBEsol, 570 eV in LAK and 330 eV in PBEsol+SOC. The conductance per area, G, is averaged over the electrons' energies at 300 K, with the atoms at rest, and is summed over 919 inequivalent k-points in r²SCAN, which the program refined. With G₁ and G₂ the perfect crystals' ballistic conductances, the specific resistance is 1/G − (1/G₁ + 1/G₂)/2, a formula that takes the arriving electrons' directions to be randomised. 1 fΩ m² is 10⁻¹⁵ Ω m². In r²SCAN, LAK and PBEsol+SOC we left out the program's second self-consistent run, at 300 K and on refined k-points.", "structure_found_by": "The clean boundary is flat, ordered and at 0 K. 2,944 trials on interatomic potentials, ranked by the learned potential PET-MAD, proposed its forms, at the crystal's own composition. r²SCAN relaxed the best in a periodic bicrystal, whose boundaries are about 12 Å apart, and this is the lowest that ended soundly, or the simplest that ties with it. It was then set between two perfect crystals at r²SCAN's lattice, which were held at the offset of that bicrystal's grains, and r²SCAN relaxed the 18 Å between them again, in a slab with about 7 Å or more of each.", "tests": "On 15 ordered grain boundaries in 11 conductors, 25 Å of each crystal in the slab changed the resistance by at most 0.5%. Relaxing a region about 10 Å thicker around each of those boundaries changed its resistance by at most 2%. As a second code, SIESTA with TBtrans repeated 200 of our smaller ordered boundaries in PBEsol, on the same structures and by the same formula. Of those, 95 had a guest, and 183 were drawn at random. It gave no result on 2 more. Our DFT code's whole resistance differed from SIESTA's by a median 1.3%, and by at most 20%.", "lab_check": "We found no usable measurement of the resistance of a boundary or fault in such a compound. On elemental metals' clean boundaries this method missed its lab check, as in earlier studies, since real polycrystals resisted up to several times as much.", "doubts": ["Some of these results are doubtful; see the notes after them."], "results": {"r²SCAN": {"specific_resistance_fOhm_m2": 7.98, "conductance_per_fOhm_m2": 0.08919, "perfect_crystal's_ballistic_conductance_per_fOhm_m2": 0.309, "percent_of_channels_reflected": 71.2, "program's_estimate_of_the_k_sum's_error_in_the_conductance_percent": 0.8}, "PBEsol": {"specific_resistance_fOhm_m2": 7.44, "conductance_per_fOhm_m2": 0.09509, "perfect_crystal's_ballistic_conductance_per_fOhm_m2": 0.325, "percent_of_channels_reflected": 70.7, "program's_estimate_of_the_k_sum's_error_in_the_conductance_percent": 0.8}, "LAK": {"specific_resistance_fOhm_m2": 9.45, "conductance_per_fOhm_m2": 0.07701, "perfect_crystal's_ballistic_conductance_per_fOhm_m2": 0.283, "percent_of_channels_reflected": 72.7, "program's_estimate_of_the_k_sum's_error_in_the_conductance_percent": 0.8}, "PBEsol+SOC": {"specific_resistance_fOhm_m2": 8.27, "conductance_per_fOhm_m2": 0.08665, "perfect_crystal's_ballistic_conductance_per_fOhm_m2": 0.306, "percent_of_channels_reflected": 71.7, "program's_estimate_of_the_k_sum's_error_in_the_conductance_percent": 0.9}}, "range_across_methods_as_percent_of_their_mean": 24.2, "resistivity_that_one_such_boundary_across_a_line_every_10_nm_would_add_uOhm_cm": {"r²SCAN": 79.8, "PBEsol": 74.4, "LAK": 94.5, "PBEsol+SOC": 82.7}, "copper_calculated_likewise": {"boundary": "Σ5 (210)[001] symmetric tilt boundary", "specific_resistance_fOhm_m2": {"r²SCAN": 0.142, "PBEsol": 0.14, "LAK": 0.146}, "this_boundary's_over_that": {"r²SCAN": 56, "PBEsol": 53, "LAK": 65}}, "the_boundary": {"about": "In r²SCAN, for the clean boundary in the periodic bicrystal. A bond joins unlike atoms within 3.24 Å. An atom is disturbed if its neighbours lie, as a root mean square, over a tenth of the shortest bond from their places in either grain.", "lattice_constants_A": [2.994, 2.994, 2.994], "energy_J_m2": 1.497, "excess_volume_A3_per_A2": 0.45, "repeat's_area_A2": 103.0, "the_boundary's_plane_is": "no mirror or glide plane", "disturbed_atoms_per_nm2": 39.8, "net_bonds_missing_per_nm2": 19.4, "shortest_distances_A": {"bicrystal": {"Al–Al": 2.5, "Al–Ir": 2.37, "Ir–Ir": 2.71}, "bulk": {"Al–Al": 2.99, "Al–Ir": 2.59, "Ir–Ir": 2.99}}}, "its_electrons": {"method": "r²SCAN", "percent_reflected_at_0.15_eV_below_the_Fermi_level_at_it_and_0.15_eV_above": [62, 71, 78], "least_and_most_Bader_charge_e": {"between_the_crystals": {"Ir": [-2.64, -1.94], "Al": [2.05, 2.33]}, "in_the_lower_crystal": {"Al": 2.33, "Ir": -2.33}}}, "structure": {"repeat_in_the_plane_A": [[8.4672, 0.0, 0.0], [-2.1168, 12.1601, 0.0]], "lower_crystal": {"fills_the_heights_below_A": 2.682, "vectors_A": [[4.2336, 0.0, 0.0], [-2.1168, 12.1601, 0.0], [0.0, -2.9479, 0.5211]], "atoms_A": [["Ir", 5.296, 12.158, 5.939], ["Al", 5.296, 11.053, 8.284]]}, "atoms_between_A": [["Ir", 1.063, 5.532, 2.808], ["Ir", 5.297, 5.532, 2.809], ["Al", 3.18, 4.054, 3.063], ["Al", 7.413, 4.055, 3.066], ["Ir", 1.061, 2.577, 3.326], ["Ir", 5.295, 2.578, 3.323], ["Al", 3.179, 1.102, 3.591], ["Al", 7.411, 1.103, 3.592], ["Ir", -1.057, 11.789, 3.85], ["Ir", 3.177, 11.789, 3.847], ["Al", 1.062, 10.319, 4.118], ["Al", 5.296, 10.323, 4.115], ["Ir", -1.055, 8.849, 4.385], ["Ir", 3.181, 8.849, 4.38], ["Al", 1.063, 7.383, 4.647], ["Al", 5.298, 7.375, 4.655], ["Ir", 7.415, 5.908, 4.881], ["Ir", 3.181, 5.905, 4.875], ["Al", 1.064, 4.433, 5.141], ["Al", 5.299, 4.434, 5.145], ["Ir", 7.41, 2.948, 5.383], ["Ir", 3.182, 2.948, 5.379], ["Al", 1.063, 1.46, 5.684], ["Al", 5.298, 1.468, 5.683], ["Ir", 7.403, -0.007, 5.922], ["Ir", 3.181, -0.011, 5.915], ["Al", 3.176, 10.692, 6.218], ["Al", -1.053, 10.691, 6.22], ["Ir", 5.293, 9.236, 6.465], ["Ir", 1.067, 9.234, 6.472], ["Al", 3.18, 7.753, 6.759], ["Al", -1.051, 7.753, 6.781], ["Ir", 1.07, 6.279, 6.936], ["Ir", 5.296, 6.272, 6.951], ["Al", 3.192, 4.799, 7.24], ["Al", 7.416, 4.806, 7.246], ["Ir", 1.074, 3.326, 7.411], ["Ir", 5.308, 3.325, 7.429], ["Al", 3.178, 1.822, 7.734], ["Al", 7.435, 1.835, 7.76], ["Ir", 1.066, 0.356, 7.969], ["Ir", 5.291, 0.353, 7.988], ["Al", 5.311, 11.09, 8.385], ["Al", 1.045, 11.101, 8.409], ["Ir", -1.048, 9.626, 8.566], ["Ir", 3.173, 9.635, 8.581], ["Al", 5.306, 8.164, 8.789], ["Al", 1.059, 8.152, 8.833], ["Ir", 3.184, 6.632, 9.003], ["Ir", -1.057, 6.636, 9.008], ["Al", 1.082, 5.128, 9.285], ["Al", 5.359, 5.086, 9.441], ["Ir", 3.267, 3.646, 9.487], ["Ir", 7.526, 3.674, 9.513], ["Al", 5.442, 2.202, 9.711], ["Al", 1.053, 2.19, 9.753], ["Ir", 3.235, 0.865, 10.073], ["Ir", 7.488, 0.738, 10.098], ["Al", 3.156, 11.581, 10.681], ["Ir", 5.312, 10.057, 10.749], ["Ir", 1.027, 10.093, 10.783], ["Al", -1.076, 8.508, 10.863], ["Al", 3.159, 8.546, 10.875], ["Ir", 5.25, 7.041, 10.935], ["Ir", 1.057, 6.971, 10.97], ["Al", -0.966, 11.907, 11.148], ["Al", 2.845, 5.202, 11.374], ["Ir", 1.927, 2.882, 11.896], ["Al", 4.238, 2.362, 11.899], ["Ir", 6.558, 2.842, 11.896], ["Al", 0.01, 4.749, 11.903], ["Al", 5.675, 5.164, 12.399], ["Al", 5.187, 11.944, 12.62], ["Ir", -1.055, 6.96, 12.819], ["Ir", 3.197, 7.073, 12.869], ["Al", 1.067, 8.523, 12.922], ["Al", 5.307, 8.539, 12.925], ["Ir", 3.202, 10.118, 13.01], ["Ir", -1.07, 10.039, 13.036], ["Al", 1.076, 11.589, 13.102], ["Ir", 0.978, 0.731, 13.684], ["Ir", 5.23, 0.872, 13.728], ["Al", 7.417, 2.193, 14.056], ["Al", 3.021, 2.204, 14.079], ["Ir", 0.942, 3.681, 14.282], ["Ir", 5.2, 3.647, 14.298], ["Al", 3.108, 5.092, 14.339], ["Al", 7.387, 5.133, 14.516], ["Ir", 5.275, 6.625, 14.783], ["Ir", 1.057, 6.652, 14.791], ["Al", -1.067, 8.145, 14.961], ["Al", 3.165, 8.18, 15.012], ["Ir", 1.052, 9.65, 15.208], ["Ir", 5.288, 9.618, 15.232], ["Al", 3.189, 11.106, 15.384], ["Al", -1.079, 11.092, 15.402], ["Ir", 3.174, 0.361, 15.805], ["Ir", 7.401, 0.355, 15.826], ["Al", 1.034, 1.835, 16.03], ["Al", 5.288, 1.827, 16.06], ["Ir", 3.159, 3.331, 16.362], ["Ir", 7.393, 3.329, 16.384], ["Al", 5.273, 4.802, 16.549], ["Al", 1.052, 4.812, 16.546], ["Ir", 3.17, 6.275, 16.841], ["Ir", -1.072, 6.282, 16.859], ["Al", 5.284, 7.759, 17.025], ["Al", 1.052, 7.753, 17.021], ["Ir", -1.059, 9.235, 17.321], ["Ir", 3.164, 9.244, 17.33], ["Al", 1.052, 10.696, 17.573], ["Al", 5.29, 10.694, 17.575], ["Ir", 1.064, -0.004, 17.87], ["Ir", 5.286, -0.007, 17.879], ["Al", 7.405, 1.463, 18.11], ["Al", 3.169, 1.473, 18.108], ["Ir", 1.057, 2.952, 18.409], ["Ir", 5.285, 2.952, 18.413], ["Al", 7.402, 4.437, 18.654], ["Al", 3.168, 4.438, 18.646], ["Ir", 1.052, 5.91, 18.914], ["Ir", 5.286, 5.91, 18.916], ["Al", -1.064, 7.386, 19.148], ["Al", 3.169, 7.379, 19.136], ["Ir", 1.054, 8.852, 19.411], ["Ir", 5.287, 8.853, 19.41], ["Al", -1.061, 10.325, 19.673], ["Al", 3.17, 10.325, 19.681], ["Ir", 1.056, 11.793, 19.945], ["Ir", 5.291, 11.792, 19.943], ["Al", 1.056, 1.107, 20.2], ["Al", 5.288, 1.106, 20.202], ["Ir", 3.172, 2.582, 20.469], ["Ir", 7.406, 2.58, 20.467], ["Al", 1.055, 4.058, 20.727], ["Al", 5.287, 4.059, 20.729], ["Ir", 3.17, 5.535, 20.984], ["Ir", 7.404, 5.535, 20.986]], "upper_crystal": {"fills_the_heights_above_A": 21.111, "vectors_A": [[-4.2336, 0.0, 0.0], [2.1168, -12.1601, 0.0], [0.0, 2.9479, 0.5211]], "atoms_A": [["Ir", 1.054, 0.002, 17.854], ["Al", 1.054, 1.107, 20.199]]}}, "notes_on_the_results": {"doubts": ["In r²SCAN, PBEsol, LAK and PBEsol+SOC: a crystal's potential in the slab strays from its bulk's by over 0.15 eV somewhere, so the slab may be too short.", "In the transmission's longer slab r²SCAN leaves a force of 0.17 eV/Å on a relaxed atom."]}, "run_times": ["r²SCAN relaxation between two leads, in our DFT code (246 atoms): 30 s on one H200.", "transmission in our DFT code, with no result as it passed its time limit, 3 runs: 7,204 s each on one H200.", "r²SCAN transmission in our DFT code, in which at least one calculation stopped for want of memory (370 atoms): 789 s on 32 vCPUs (AMD EPYC).", "r²SCAN transmission in our DFT code (370 atoms): 1,679 s on one H200.", "PBEsol transmission in our DFT code (370 atoms): 4,853 s on one H200.", "LAK transmission in our DFT code, in which at least one calculation stopped for want of memory (370 atoms): 903 s on 32 vCPUs (AMD EPYC).", "LAK transmission in our DFT code (370 atoms): 2,037 s on one H200.", "PBEsol+SOC transmission in our DFT code, in which at least one calculation stopped for want of memory: 344 s on 32 vCPUs (AMD EPYC).", "PBEsol+SOC transmission in our DFT code (370 atoms): 5,920 s on one H200."]}